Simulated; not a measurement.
{"formula": "RbK2Br3", "space_group": "Immm", "property": "refractive index and optical absorption", "method": {"name": "r²SCAN+rVV10 by independent particles, moved to HSE06's gap, without excitons, local fields, phonons or spin–orbit coupling", "program": "dft", "known_error": "In our tests on 54 crystals with direct gaps over 1.2 eV, it missed the refractive index measured below the gap by 3% on average, while Abbe numbers were about a quarter too high, and absorption near the edge was often only half the measured."}, "notes": ["The onsets rest on HSE06's gap, which is too narrow in such halides, and leave out excitons, which lower a real edge and so take back part of that error. In our tests on five, that gap lay from 1.5 eV under the measured edge of absorption to 0.3 above it.", "The remaining notes are on the crystal's structure and ground state.", "The gap of a halide in r²SCAN+rVV10 is typically 25 to 35% too narrow, by our tests."], "caution": "Some of these results are doubtful; see the notes after them.", "structure": {"cell": {"a": 4.69, "b": 6.66, "c": 14.105}, "sites": [["Rb", "2a", 0, 0, 0], ["K", "4i", 0, 0, 0.3344], ["Br", "2d", 0.5, 0, 0.5], ["Br", "4j", 0.5, 0, 0.174]], "relaxed_in": "r²SCAN+rVV10", "starting_structure": "a calculated one from the Alexandria database"}, "values": {"refractive_index_at_long_wavelengths": 1.61, "electronic_permittivity": 2.58, "refractive_index_at_589_nm": 1.63, "birefringence_at_long_wavelengths": 0.001, "birefringence_at_589_nm": 0.001, "abbe_number": 39, "onset_of_direct_absorption_at_1_per_μm_eV": 5.62, "onset_above_band_gap_eV": 0.01, "onset_of_direct_absorption_at_10_per_μm_eV": 6.37, "direct_absorption_at_589_nm_per_μm": 0, "efficiency_of_an_ideal_solar_cell_0.5_μm_thick_by_direct_absorption_percent": 0.0}, "ground_state": {"method": "r²SCAN+rVV10", "program": "dft", "energy_above_hull_meV_per_atom": 5, "magnetic_order": "none"}, "notes_on_the_results": {"notes": ["Every transition is moved up by 0.65 eV, which makes the least direct gap 5.61 eV, as in HSE06. That is also its band gap.", "The transition across r²SCAN+rVV10's least direct gap, at Γ, is allowed: its Kane energy 2|p|²/m is 7.32 eV, as a mean over polarisations (7.0 along a, 7.5 along b and 7.5 along c). That is summed over the 3 transitions within about 0.03 eV of the lowest.", "The polarisations' onsets lie close together: their spread, from where one reaches 1 per μm to where all do, is 0.01 eV.", "Up to 13 eV, the mean ε₂, smoothed by 0.1 eV, has peaks of 4.4 at 8.2 eV and 4.7 at 10.6 eV.", "Spin–orbit coupling, which is left out, narrows the least direct gap by 0.17 eV, and may move the onsets by as much."]}, "run_times": {"this_property": ["HSE06 single point with band energies (6 atoms, 32 k-points, bands at 3 k-points): 12 s on 16 vCPUs (Intel Xeon).", "r²SCAN+rVV10 single point with independent-particle optics (6 atoms, 72 k-points, 62 bands, k·p interpolation between the k-points): 30 s on 4 vCPUs (Intel Xeon).", "r²SCAN+rVV10 single point with independent-particle optics (6 atoms, 72 k-points, 1 k-point for the optics, 21 empty bands): 17 s on 4 vCPUs (Intel Xeon).", "Together these used 6.3 vCPU-minutes."]}}